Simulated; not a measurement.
{"formula": "NiPt3Ge2", "space_group": "Ibam", "property": "plasma frequency and Fermi velocity", "method": {"name": "r²SCAN", "program": "The DFT code and BoltzTraP2 26.3.1", "known_error": "In our tests on 28 metals, its plasma frequencies missed the measured ones by 13% in the median and were mostly too high, most of all in the magnets Fe and FeSn, at 1.7 and 2.6 times the measured."}, "notes": ["BoltzTraP2 interpolated the bands from 4232 irreducible k-points. The sums over the Fermi surface are at 300 K, without spin–orbit coupling. The plasma frequency is Drude's, unscreened. All electrons are taken to have one mean free path λ, which isn't calculated. Correlations that make electrons heavier are left out."], "structure": {"cell": {"a": 5.271, "b": 12.541, "c": 5.369}, "sites": [["Ni", "4a", 0, 0, 0.25], ["Pt", "4b", 0.5, 0, 0.25], ["Pt", "8j", 0.2391, 0.1823, 0], ["Ge", "8j", 0.2303, 0.8731, 0]], "relaxed_in": "r²SCAN", "starting_structure": "a calculated one from the Alexandria database"}, "values": {"plasma_frequency_eV": 2.96, "rms_fermi_velocity_1e5_m_per_s": 4.94, "resistivity_times_mean_free_path_1e-16_ohm_m2": 30.7, "lowest_plasma_frequency_eV": 2.57, "highest_plasma_frequency_eV": 3.33, "resistivity_times_mean_free_path_along_best_axis_1e-16_ohm_m2": 22.4, "resistivity_times_mean_free_path_along_worst_axis_1e-16_ohm_m2": 41.5}, "ground_state": {"method": "r²SCAN", "program": "dft", "energy_above_hull_meV_per_atom": 64, "magnetic_order": "none"}, "notes_on_the_results": {"notes": ["The plasma frequency is 3.33 eV along c, 2.92 along a and 2.57 along b, with a root mean square of 2.96. On their own k-mesh, these sums have 0.20 states per eV and atom at the Fermi level.", "The resistivity times λ is 22.4 × 10⁻¹⁶ Ω m² along c, 34.4 along a and 41.5 along b, with a harmonic mean of 30.7."]}, "run_times": {"this_property": ["r²SCAN single point with band energies, 14 runs (12 atoms, 256 k-points): from 11 s (bands at 77 k-points) to 51 s (bands at 846 k-points) on 16 vCPUs, summing to 7.7 min.", "BoltzTraP2, band interpolation and Boltzmann transport, 4 runs (12 atoms, 6 bands): from 6 s (77 irreducible k-points) to 20 s (1,352 irreducible k-points) on 4 vCPUs (AMD EPYC), summing to 45 s.", "BoltzTraP2, band interpolation and Boltzmann transport (12 atoms, 6 bands, 4,232 irreducible k-points): 59 s on 32 vCPUs (AMD EPYC).", "Together these used 2.6 vCPU-hours."]}}